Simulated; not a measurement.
{"molecule": "Si(SiH3)F2", "what": "The cross section and rate for the ionisation of difluoro(silyl)silicon by electrons, with its polarisability, in the gas", "formula": "H3F2Si2", "ligands": {"SiH3": "silyl"}, "about": "Each species is calculated as one molecule in vacuum, in its lowest form found. Molecules are chosen to fill series, and some have never been made.", "series": ["The ions of SiF2X, in the gas", "The ions of Si(SiH3)X2, in the gas", "The ions of Si(SiH3)₃₋ₙFₙ, in the gas", "The ions of Si(SiH3)Fₙ, in the gas"], "method": {"structure": "The lowest form found of the neutral, a doublet, from starts that the learned potential OrbMol-v2 proposed. It was relaxed in ωB97X-D3(BJ), in PySCF.", "cross_section": "The binary-encounter-Bethe (BEB) model of Kim and Rudd (Phys. Rev. A 50, 3954), a formula with no fitted constant, on the binding and kinetic energies of Hartree–Fock orbitals from PySCF 2.15.1. Those are in def2-TZVP. The level with the largest share (94%) of the orbital that ωB97X-D3(BJ)'s ion lacks is moved to ωB97M-V's vertical ionisation energy, as is any that lies above that, and the others keep Hartree–Fock's energies, which are often too deep. The rates depend strongly on those levels, so they're rougher than the peak. It's the total over all the ions that a collision gives, but leaves out excitation followed by autoionisation. Orbitals of like energies are listed together. Atoms beyond Ne have that basis uncontracted, and SBKJC core potentials, after Huo and Kim (Chem. Phys. Lett. 319, 576). Ionisation from those cores is left out.", "on_G₀W₀'s_levels": "The same sum, on ωB97X-D3(BJ)'s orbitals in that basis, with their binding energies from PySCF's G₀W₀ (density-fitted, by analytic continuation), and with no level moved. Each estimates a band of the photoelectron spectrum, without spin–orbit coupling, though beyond about 20 eV a real band often breaks up into satellites. Levels that DFT puts deeper than 40 eV only keep DFT's energies, and are marked so. A level's make-up is Löwdin's, in the free atoms' orbitals. Each spin has levels of its own, which only roughly stand for the ion's multiplets.", "dipole_and_polarisability": "ωB97M-V without its VV10 term, in PySCF, with all electrons in x2c-TZVPPall and diffuse functions. The polarisability is the electronic part alone, from the dipole in small static fields."}, "checks_against_measurements": ["On 13 measured peak cross sections of main-group molecules (etchants, CO2 and halides of Si, Ga, Ge and Sn), BEB on Hartree–Fock's levels is off by a mean of 1.54 Å² (20.6%), and it misses the limits that were set beforehand (20% in values, 50% in their differences, and 85% of those with the right sign). Its mean signed error is -9.8%, and its largest is 3.71 Å². Its differences between related molecules are 38% off, and 10 of the 11 that are clearly not zero have the right sign. On those 13, BEB on G₀W₀'s levels is off by 22.7%, and misses the limits too. On 7 more (alcohols, oxides of nitrogen and C2H2), which are too few to judge, the two are off by 12.5% and 20.6%, or 16.1% and 19.5% with a rough value for SiMe4.", "The rates, and the cross sections away from the peak, aren't checked.", "On 240 measured photoelectron bands up to 20 eV, of 50 small closed-shell molecules with no metal (matched in order), G₀W₀ is off by a mean of 0.24 eV (1.6%) and at most 1.0 eV, which passes the limit of 3% that was set beforehand. On 58 measured first bands of closed shells, many with heavy atoms, G₀W₀ is off by a mean of 0.15 eV (1.3%) and at most 0.5 eV, which passes the limit of 3% that was set beforehand. Radicals' aren't checked.", "On 16 measured polarisabilities (of hydrides, halides, three metallocenes and OsO4), ωB97M-V is off by a mean of 0.31 Å³ (3.6%), which passes the limit of 6% that was set beforehand, as do its trends. It had no case like this one, so this counts as unchecked."], "vertical_ionisation_energy_eV": {"ωB97M-V": 8.37, "PBE0-D3(BJ)": 8.63, "r²SCAN-D4": 8.63, "B2GP-PLYP-D3(BJ)": 8.52, "CCSD(T)": 8.52}, "Hartree–Fock_orbitals_[binding_eV,kinetic_eV,electrons]": [[9.5, 21.9, 1, "moved to the ionisation energy"], [12.4, 23.5, 1], [13.5, 23.5, 1], [13.7, 14.8, 3], [14.0, 18.9, 1], [17.6, 84.9, 3], [18.2, 83.7, 1], [18.5, 72.3, 3], [18.9, 75.5, 1], [19.5, 79.6, 2], [20.1, 27.3, 2], [21.4, 56.3, 1], [22.0, 52.0, 1], [43.4, 102.7, 4], [715.6, 1013.4, 4]], "BEB_cross_section_Å²": {"10 eV": 0.211, "12 eV": 0.456, "15 eV": 1.12, "20 eV": 2.73, "30 eV": 5.58, "50 eV": 7.87, "70 eV": 8.43, "100 eV": 8.31, "200 eV": 6.77, "500 eV": 4.09, "1000 eV": 2.51}, "its_peak": {"eV": 78, "Å²": 8.47}, "BEB_rate_coefficient_for_Maxwellian_electrons_m³_per_s": {"kT = 2 eV": {"value": 2.6e-16, "with_the_methods'_highest_and_lowest_ionisation_energies": [2.3e-16, 2.6e-16]}, "kT = 3 eV": {"value": 1.8e-15, "with_the_methods'_highest_and_lowest_ionisation_energies": [1.6e-15, 1.8e-15]}, "kT = 5 eV": {"value": 1.1e-14, "with_the_methods'_highest_and_lowest_ionisation_energies": [1e-14, 1.1e-14]}, "kT = 10 eV": {"value": 5.6e-14, "with_the_methods'_highest_and_lowest_ionisation_energies": [5.5e-14, 5.6e-14]}}, "on_G₀W₀'s_levels": {"G₀W₀_levels_[binding_eV,kinetic_eV,electrons,make-up]": [[8.8, 25.3, 1, "61% Si 3p"], [12.0, 30.1, 1, "44% Si 3p, 20% F 2p"], [12.7, 31.4, 1, "38% Si 3p, 21% F 2p"], [13.2, 15.7, 3, "56% H 1s, 38% Si 3p"], [13.4, 18.4, 1, "47% H 1s, 39% Si 3p"], [15.5, 85.7, 3, "97% F 2p"], [15.9, 84.1, 1, "98% F 2p"], [16.5, 72.0, 3, "85% F 2p"], [16.7, 73.0, 1, "88% F 2p"], [17.5, 80.9, 2, "92% F 2p"], [18.6, 47.0, 2, "49% F 2p, 24% Si 3s"], [19.4, 28.1, 2, "46% Si 3s, 26% F 2p"], [37.4, 103.0, 4, "86% F 2s"], [673.9, 1012.9, 4, "100% F 1s", "DFT's"]], "BEB_cross_section_Å²": {"10 eV": 0.124, "12 eV": 0.333, "15 eV": 1.12, "20 eV": 3.09, "30 eV": 6.23, "50 eV": 8.71, "70 eV": 9.31, "100 eV": 9.16, "200 eV": 7.45, "500 eV": 4.49, "1000 eV": 2.76}, "its_peak": {"eV": 78, "Å²": 9.34}, "BEB_rate_coefficient_for_Maxwellian_electrons_m³_per_s": {"kT = 2 eV": 2.2e-16, "kT = 3 eV": 1.7e-15, "kT = 5 eV": 1.1e-14, "kT = 10 eV": 6.2e-14}, "agreement": "Its first level, at 8.81 eV, is 5% above ωB97M-V's vertical ionisation energy. Its peak is 10% above that on Hartree–Fock's levels, and its rate at kT = 3 eV is 4% below theirs."}, "in_ωB97M-V": {"dipole_moment_D": 1.8, "mean_polarisability_Å³": 9.07}, "atoms_in_ωB97X-D3(BJ)_Å": "Si 0.000 0.000 0.000; Si 1.849 1.321 -0.627; H 2.749 0.466 -1.436; H 2.534 1.740 0.617; H 1.427 2.509 -1.409; F -0.812 -0.416 -1.322; F -1.011 0.902 0.863", "run_times": ["ωB97X-D3(BJ) relaxations of a neutral species, with its vibrations, and its single points in four functionals and with spin–orbit coupling, and its ions at that structure, its Hartree–Fock orbitals and its dipole in small fields, in PySCF (7 atoms): 275 s on 4 vCPUs (AMD EPYC).", "ωB97X-D3(BJ) single points of a neutral and its cation, with the neutral's Hartree–Fock orbitals and G0W0 levels, in PySCF (7 atoms): 23 s on 4 vCPUs (AMD EPYC)."]}